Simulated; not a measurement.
{"formula": "Sc4CoPd2", "space_group": "R-3m", "property": "magnetic moments under pressure", "method": {"name": "r²SCAN, from cells of slightly less and more volume with the shape and atoms relaxed, at 0 K", "program": "dft", "known_error": "In our tests of r²SCAN on three strongly magnetic metals, the net moment's fall with pressure was within 12% of the measured one in two of them, but three times too small in YFe₂, and in 29 crystals whose d ln m/d ln V was 1 or more, another meta-GGA found no magnetic order in half, and typically differed by a factor of two in the rest."}, "notes": ["The remaining notes are on the crystal's structure and ground state.", "r²SCAN puts the magnetic metals Cr, Fe and Co too low in energy beside many of their compounds, so one that has been made can seem unstable, most of all where that element is among its competing phases.", "A non-collinear magnetic order, of which none was calculated, may be lower.", "r²SCAN can give a metal moments that are too large, or that the real one lacks, and can choose the wrong order."], "values": {"log_moment_slope_with_log_volume": 2.38, "hydrostatic_bulk_modulus_GPa": 91.6}, "structure": {"cell": {"a": 4.555, "c": 22.385}, "sites": [["Sc", "6c", 0, 0, 0.1235], ["Sc", "6c", 0, 0, 0.3745], ["Co", "3a", 0, 0, 0], ["Pd", "6c", 0, 0, 0.2519]], "relaxed_in": "r²SCAN", "starting_structure": "a guess, made by putting other elements into a known structure and scaling its cell"}, "ground_state": {"method": "r²SCAN", "program": "dft", "energy_above_hull_meV_per_atom": 91, "magnetic_order": "antiferromagnetic"}, "notes_on_the_results": {"notes": ["With 2% less and more volume (steps of 0.02 in ln V), and the shape and atoms relaxed, in the same magnetic order, the pressure changes by +1.91 and −1.75 GPa, which is a bulk modulus of 91.6 GPa. Each 1% of volume changes a by 0.31% and c by 0.38%.", "The integral of the spin density's size, which is 0.31 μB per atom, changes by −4.92% when squeezed and by +4.59% when stretched, so d ln m/d ln V is 2.38."]}, "run_times": {"this_property": ["r²SCAN relaxation in a fixed cell, 7 runs (14 atoms, 336 k-points, spin-polarised): from 65 s to 2.2 min (both of those: 3 steps) on 16 vCPUs (Intel Xeon), summing to 10 min."]}}